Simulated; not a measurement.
{"formula": "Y4C5", "space_group": "Pbam", "property": "surface energy and work function", "of": {"face": "(0 1 0)", "terminations": ["C, with Y at 0.47 Å, C at 0.95 Å and C at 1.30 Å beneath it as cut", "Y, with C at 0.51 Å and Y at 1.02 Å beneath it as cut"]}, "method": {"name": "r²SCAN on a slab", "program": "dft", "known_error": "In our r²SCAN tests, work functions were 0.2 eV too low on average and up to 0.7 (37 faces of 16 crystals), and five elements' mean surface energies within 21% of measurement; compounds' are untested."}, "notes": ["The surface stress is rough: in our test on one face of a metal, it went from 0.8 to 1.9 N/m with the mesh and the thickness.", "The cut breaks 16.5 Y–C (2.41 to 2.71 Å) and 16.5 Y–Y (3.47 to 3.51 Å) bonds per nm², for the two new faces together.", "The slab's two sides differ, so its energy and stress are their means, and any pair of numbers is in the order of the terminations.", "The slab is bare and stoichiometric. A learned potential (PET-OMat) chose its cut and starting positions, from which r²SCAN relaxed it, with its middle held. A reconstruction may have been missed, and no other thickness was tried."], "structure": {"cell": {"a": 6.592, "b": 11.964, "c": 3.673}, "sites": [["Y", "4g", 0.1067, 0.1957, 0], ["Y", "4h", 0.2434, 0.9574, 0.5], ["C", "2a", 0, 0, 0], ["C", "4h", 0.0991, 0.656, 0.5], ["C", "4h", 0.1388, 0.7645, 0.5]], "relaxed_in": "r²SCAN", "starting_structure": "a calculated one from the Materials Project", "slab": {"atoms": 18, "thickness_A": 12.0, "surface_cell": {"a": 3.67, "b": 6.59, "gamma": 90.0}}}, "values": {"mean_surface_energy_J_per_m2": 1.6, "work_function_eV": [2.9, 3.05], "mean_tensile_surface_stress_averaged_over_directions_N_per_m": 0.8, "outer_atoms_move_out_from_slab_middle_A": [{"C": 0.02}, {"Y": -0.09}]}, "ground_state": {"method": "r²SCAN", "program": "dft", "energy_above_hull_meV_per_atom": 0, "magnetic_order": "none"}, "notes_on_the_results": {"notes": ["Another cut of this face gives 1.83 J/m², as the mean of its two sides."]}, "run_times": {"this_property": ["The learned potential PET-OMat, first guess at the structure, which DFT may not use (18 atoms): 12 s on 4 vCPUs (AMD EPYC).", "The learned potential PET-OMat, screening and relaxations of candidate slabs, 4 runs: from 84 s (at most 112 atoms, 1 face) to 9.5 min (at most 112 atoms, 14 faces) on 16 vCPUs (AMD EPYC), summing to 22 min.", "r²SCAN relaxation in a fixed cell, 4 runs (cell with vacuum): from 84 s (18 atoms, 60 k-points, 8 steps) to 5.8 min (36 atoms, 30 k-points, 13 steps) on 16 vCPUs (AMD EPYC), summing to 14 min.", "r²SCAN single point, 8 runs: from 12 s (18 atoms, 750 k-points) to 65 s (36 atoms, 75 k-points, cell with vacuum) on 16 vCPUs (AMD EPYC), summing to 3.8 min.", "Together these used 10 vCPU-hours.", "These runs were for 4 cuts of its faces together."]}}